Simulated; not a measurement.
{"material": "amorphous SiO₂/largely crystalline HfO₂ with an oxide layer of Pa", "family": "dipole layers between amorphous silica and largely crystalline hafnia", "design": {"dopant": "Pa", "codopant": null, "share": 50}, "added_cations_1e14_per_cm2": {"Pa": 7.26}, "method": "Learned potentials made this structure. NEP89 quenched the two films, and PET-MAD relaxed them, and then, with every mass set to 25 u, melted the middle of the stack at 5000 K, held it at 3200 K for 4.5 ps, cooled it to 1400 K in 9 ps and then to 100 K, and relaxed it. r²SCAN at 500 eV (PAW, Γ point, dipole correction) then relaxed it for up to 12 steps, towards 0.12 eV/Å. Atoms tagged 0 stayed where the potentials put them, and those tagged 2 moved as one body. The undoped stacks' and crystalline oxides' values were calculated beforehand in the DFT code, with the same PAW files. A threshold shift is the vacuum step of a blank, which is the same stack with a layer of HfO₂, less this stack's.", "check_against_measurements": "This method missed its check: for six elements, differences between mean shifts were 0.32 V off, where 0.25 was allowed and predicting no change gives 0.44. That supports a large change's direction, and not its size. The other quantities are unchecked. No measured shift was compared for Pa.", "limits": "There is no silicon channel, gate metal or fixed charge, and the layer was put at the interface by hand. The potentials have no explicit long-range electrostatics. PET-MAD's energies favour large dipoles more than r²SCAN's do, so it probably exaggerates differences between layers. The slab's free faces can set its gap. The melt's height is fixed by an assumed volume for each oxide, which the added thickness mostly repeats.", "note": "This is one small glass. Its step scatters from glass to glass by 0.6 to 1.2 V, depending on the layer, so only the mean of many is a prediction. A state's shares are as the DFT code divides it among the atoms, and another division would give other shares.", "zero_of_the_shifts": "The blank only adds HfO₂ to HfO₂, which should shift nothing, yet its vacuum step lies 0.26 ± 0.05 V from that of the stack with no layer, for an unknown cause. So the zero of these shifts is unsure by about that much, and those from the blank were mostly more negative than the measured ones.", "threshold_shift_of_all_cells_V": {"mean": -0.263, "standard_error": 0.056, "cells": 127, "mean_from_the_stack_with_no_layer": 0.001}, "r2SCAN": {"vacuum_step_hafnia_less_silica_eV": -1.108, "slab_gap_eV": 2.562, "highest_filled_state_shares": {"O": 0.94, "Si": 0.0, "Hf": 0.04, "Pa": 0.02}, "lowest_empty_state_shares": {"O": 0.09, "Si": 0.0, "Hf": 0.0, "Pa": 0.91}, "threshold_shift_V": -0.519, "largest_force_left_eV_per_angstrom": 0.085, "dopants": {"Pa": {"effective_coordination_number": 5.47, "oxygen_bond_angstrom": 2.188, "share_of_its_oxygens_on_Si": 0.47, "share_of_its_oxygens_on_Hf": 0.44}}, "Si_O_Si_bridges": 38, "oxygens_on_one_Si": 21, "O_O_bonds": 0}, "structure_from_the_learned_potentials": {"cell_angstrom": [10.5, 10.5, 30.0], "elements": "O O O Si O Si Si Si O O O O O O Si O Si Si O O O O O O Si O Si O O Si Si Si O Si O O O Si Si O O O O O O O O Si O O O Si O Si O O O O O O Si O Si O Si O Si O Si O Si O O O O O O O Hf O O O O O O Hf Hf Hf O Hf O Hf O O Hf O O O O O O O O O O Hf O O Hf O O O O Hf O Hf Hf O O O O Hf O Hf O O Hf O O O Hf Hf O O Hf Hf Hf Hf O Hf Hf O O Hf O Pa Pa Pa O O O O Pa O O Pa O O O Pa Pa O O O O O O O O O O Pa", "tags": "1010001111111110011110001100010101011111001110111010111000000010011100001121121121221222111112221212112112221122111122222121122111112122222122211111111111111111111111111111", "positions_angstrom": [[9.133, 7.954, 16.977], [4.009, 0.845, 5.93], [5.702, 3.864, 11.795], [4.506, 9.771, 6.045], [3.148, 3.468, 6.398], [2.521, 4.906, 6.994], [4.619, 5.949, 9.24], [9.032, 2.978, 9.441], [4.154, 1.513, 11.023], [1.886, 3.781, 11.967], [7.452, 6.288, 13.704], [8.446, 6.147, 19.064], [4.002, 5.98, 10.75], [9.749, 9.136, 12.482], [2.855, 0.45, 11.251], [4.399, 2.02, 8.29], [7.486, 9.611, 6.237], [4.446, 0.841, 9.516], [2.923, 9.873, 12.447], [3.104, 10.36, 9.732], [7.08, 9.27, 12.263], [7.993, 0.663, 6.096], [10.472, 0.589, 6.48], [8.596, 8.468, 5.822], [6.451, 9.871, 13.648], [9.531, 6.586, 11.934], [9.773, 7.464, 6.378], [3.448, 8.718, 5.334], [9.188, 4.302, 8.508], [3.318, 9.799, 14.046], [3.411, 1.947, 6.993], [0.074, 7.798, 12.007], [0.634, 7.739, 5.489], [8.22, 5.803, 12.386], [2.069, 1.305, 7.651], [2.804, 8.533, 14.989], [1.127, 7.475, 13.173], [8.5, 9.739, 11.597], [0.751, 2.613, 11.774], [7.307, 5.746, 11.044], [2.666, 6.396, 6.286], [0.243, 10.16, 8.876], [8.74, 9.071, 10.099], [1.482, 1.244, 11.347], [10.5, 2.283, 13.187], [9.349, 5.873, 6.306], [5.718, 10.297, 9.622], [4.761, 7.696, 19.46], [0.594, 8.03, 10.464], [8.902, 1.745, 8.374], [7.616, 3.153, 10.234], [9.834, 4.478, 7.019], [5.764, 4.791, 9.199], [4.169, 3.124, 15.75], [10.225, 2.927, 10.53], [1.863, 9.152, 7.174], [10.144, 7.732, 7.955], [6.03, 9.548, 5.464], [9.42, 3.087, 6.214], [0.948, 4.583, 7.168], [9.185, 1.55, 6.774], [3.348, 5.159, 8.352], [6.599, 4.392, 10.53], [7.209, 9.273, 7.8], [2.166, 7.961, 6.06], [7.406, 9.359, 14.873], [10.15, 8.711, 9.311], [7.312, 3.796, 15.066], [1.078, 0.036, 7.536], [4.611, 9.432, 7.643], [5.838, 8.989, 8.598], [5.655, 7.423, 8.986], [2.952, 0.77, 20.95], [6.199, 3.0, 18.793], [1.619, 4.306, 24.613], [10.126, 1.149, 17.309], [8.321, 0.719, 20.74], [4.058, 0.797, 24.663], [1.942, 4.307, 17.217], [0.324, 9.815, 15.248], [1.654, 2.559, 22.657], [8.268, 4.304, 20.771], [1.618, 0.806, 24.61], [6.871, 7.8, 24.614], [0.506, 9.437, 19.096], [5.496, 4.3, 23.14], [0.248, 4.302, 23.138], [8.164, 6.049, 24.238], [0.48, 4.398, 20.976], [7.201, 2.48, 20.548], [4.152, 6.101, 14.013], [1.856, 5.942, 20.45], [4.029, 3.334, 14.157], [4.061, 4.299, 24.664], [5.496, 0.798, 23.141], [9.309, 0.802, 24.666], [0.972, 3.329, 18.729], [1.656, 9.55, 22.656], [8.786, 2.509, 19.074], [9.312, 4.301, 24.664], [4.094, 7.58, 17.836], [8.684, 4.397, 17.201], [9.627, 2.554, 22.848], [5.514, 6.178, 19.267], [0.586, 3.474, 15.87], [8.162, 9.549, 24.239], [9.632, 9.554, 22.85], [4.379, 2.549, 22.85], [9.732, 0.583, 19.218], [3.114, 4.258, 20.937], [6.906, 6.051, 22.655], [9.63, 6.051, 22.844], [5.845, 0.816, 20.887], [4.552, 4.246, 19.432], [5.688, 7.794, 21.03], [9.66, 4.428, 19.266], [8.161, 2.551, 24.241], [4.381, 9.548, 22.848], [6.907, 9.545, 22.657], [6.871, 4.303, 24.611], [1.62, 7.8, 24.607], [2.058, 9.602, 20.433], [1.657, 6.048, 22.652], [7.954, 5.662, 15.546], [8.29, 7.834, 20.888], [4.381, 6.048, 22.848], [0.245, 0.804, 23.14], [5.365, 2.169, 16.288], [7.115, 0.646, 17.595], [5.787, 4.262, 21.044], [9.716, 7.767, 19.374], [2.047, 2.506, 20.529], [9.312, 7.799, 24.66], [0.491, 1.002, 20.762], [0.248, 7.8, 23.136], [5.499, 7.798, 23.141], [2.912, 6.048, 24.236], [2.911, 2.55, 24.239], [4.061, 7.798, 24.664], [7.14, 6.071, 20.602], [2.912, 9.547, 24.238], [6.904, 2.549, 22.658], [6.868, 0.799, 24.611], [7.051, 9.589, 20.595], [0.629, 7.703, 20.969], [4.11, 6.897, 15.946], [8.066, 2.365, 13.217], [3.792, 4.637, 12.469], [9.826, 6.144, 15.041], [2.82, 2.524, 16.5], [8.69, 4.257, 12.672], [3.079, 10.164, 18.588], [0.522, 7.762, 15.273], [6.521, 0.999, 13.609], [8.815, 1.616, 15.14], [7.216, 8.934, 16.915], [8.43, 9.426, 18.971], [6.472, 6.875, 16.298], [3.243, 7.809, 20.225], [0.65, 1.486, 15.414], [7.773, 2.516, 16.917], [1.946, 6.199, 16.192], [2.934, 5.328, 18.75], [5.212, 9.704, 16.59], [2.71, 0.612, 14.748], [4.16, 4.585, 16.543], [5.741, 9.041, 19.03], [3.602, 2.475, 19.057], [8.543, 0.851, 11.699], [0.465, 6.094, 18.906], [4.922, 9.438, 13.936], [4.58, 0.729, 17.926]]}, "structure_after_r2SCAN": {"cell_angstrom": [10.5, 10.5, 30.0], "elements": "O O O Si O Si Si Si O O O O O O Si O Si Si O O O O O O Si O Si O O Si Si Si O Si O O O Si Si O O O O O O O O Si O O O Si O Si O O O O O O Si O Si O Si O Si O Si O Si O O O O O O O Hf O O O O O O Hf Hf Hf O Hf O Hf O O Hf O O O O O O O O O O Hf O O Hf O O O O Hf O Hf Hf O O O O Hf O Hf O O Hf O O O Hf Hf O O Hf Hf Hf Hf O Hf Hf O O Hf O Pa Pa Pa O O O O Pa O O Pa O O O Pa Pa O O O O O O O O O O Pa", "tags": "1010001111111110011110001100010101011111001110111010111000000010011100001121121121221222111112221212112112221122111122222121122111112122222122211111111111111111111111111111", "positions_angstrom": [[9.133, 7.877, 16.585], [4.009, 0.845, 5.93], [5.756, 3.88, 11.698], [4.506, 9.771, 6.045], [3.148, 3.468, 6.398], [2.521, 4.906, 6.994], [4.645, 5.951, 9.196], [9.044, 2.972, 9.413], [4.121, 1.458, 10.995], [1.932, 3.682, 11.857], [7.644, 6.391, 13.55], [8.514, 6.213, 18.771], [4.06, 5.941, 10.713], [9.674, 9.048, 12.399], [2.842, 0.357, 11.139], [4.399, 2.02, 8.29], [7.486, 9.611, 6.237], [4.455, 0.825, 9.48], [2.928, 9.694, 12.245], [3.121, 10.328, 9.616], [7.022, 9.274, 12.054], [7.993, 0.663, 6.096], [10.472, 0.589, 6.48], [8.596, 8.468, 5.822], [6.438, 9.942, 13.425], [9.691, 6.502, 11.722], [9.773, 7.464, 6.378], [3.448, 8.718, 5.334], [9.188, 4.302, 8.508], [3.324, 9.752, 13.841], [3.411, 1.947, 6.993], [0.116, 7.8, 11.908], [0.634, 7.739, 5.489], [8.348, 5.818, 12.234], [2.069, 1.305, 7.651], [2.873, 8.517, 14.844], [1.144, 7.554, 13.101], [8.486, 9.688, 11.47], [0.789, 2.536, 11.662], [7.384, 5.768, 10.922], [2.666, 6.396, 6.286], [0.243, 10.16, 8.876], [8.741, 8.99, 10.009], [1.461, 1.136, 11.254], [10.508, 2.237, 13.059], [9.349, 5.873, 6.306], [5.737, 10.303, 9.612], [4.822, 7.733, 19.175], [0.685, 8.093, 10.408], [8.902, 1.745, 8.374], [7.641, 3.146, 10.224], [9.834, 4.478, 7.019], [5.802, 4.799, 9.114], [4.239, 3.034, 15.591], [10.255, 2.904, 10.463], [1.863, 9.152, 7.174], [10.144, 7.732, 7.955], [6.03, 9.548, 5.464], [9.42, 3.087, 6.214], [0.948, 4.583, 7.168], [9.185, 1.55, 6.774], [3.348, 5.159, 8.352], [6.645, 4.423, 10.444], [7.209, 9.273, 7.8], [2.166, 7.961, 6.06], [7.452, 9.476, 14.611], [10.18, 8.703, 9.277], [7.356, 3.9, 14.942], [1.078, 0.036, 7.536], [4.611, 9.432, 7.643], [5.838, 8.989, 8.598], [5.655, 7.423, 8.986], [3.078, 0.845, 20.601], [6.295, 3.071, 18.481], [1.695, 4.354, 24.279], [10.11, 1.218, 17.02], [8.395, 0.748, 20.464], [4.134, 0.845, 24.329], [2.004, 4.278, 16.922], [0.374, 9.828, 15.118], [1.73, 2.608, 22.322], [8.363, 4.37, 20.479], [1.694, 0.854, 24.275], [6.946, 7.849, 24.28], [0.586, 9.48, 18.736], [5.571, 4.348, 22.806], [0.323, 4.351, 22.803], [8.239, 6.097, 23.903], [0.571, 4.445, 20.656], [7.315, 2.563, 20.224], [4.178, 6.036, 13.818], [1.943, 5.998, 20.133], [4.134, 3.274, 13.993], [4.136, 4.347, 24.33], [5.571, 0.846, 22.807], [9.384, 0.85, 24.331], [1.047, 3.344, 18.455], [1.732, 9.599, 22.321], [8.875, 2.564, 18.81], [9.387, 4.349, 24.329], [4.17, 7.65, 17.571], [8.787, 4.453, 16.99], [9.702, 2.602, 22.513], [5.579, 6.222, 18.969], [0.623, 3.486, 15.624], [8.238, 9.597, 23.905], [9.708, 9.602, 22.516], [4.454, 2.597, 22.516], [9.782, 0.622, 18.906], [3.209, 4.319, 20.62], [6.981, 6.1, 22.32], [9.706, 6.1, 22.51], [5.896, 0.859, 20.3], [4.617, 4.317, 19.092], [5.772, 7.834, 20.714], [9.734, 4.475, 18.968], [8.236, 2.599, 23.906], [4.456, 9.596, 22.513], [6.982, 9.594, 22.322], [6.946, 4.351, 24.276], [1.696, 7.848, 24.273], [2.128, 9.687, 20.09], [1.732, 6.096, 22.317], [8.104, 5.774, 15.413], [8.387, 7.876, 20.603], [4.456, 6.097, 22.513], [0.32, 0.853, 22.806], [5.434, 2.128, 16.166], [7.216, 0.712, 17.502], [5.88, 4.296, 20.704], [9.816, 7.796, 19.089], [2.124, 2.58, 20.211], [9.388, 7.847, 24.326], [0.602, 1.006, 20.415], [0.323, 7.848, 22.801], [5.574, 7.846, 22.806], [2.987, 6.096, 23.902], [2.986, 2.599, 23.904], [4.136, 7.846, 24.33], [7.211, 6.107, 20.287], [2.987, 9.596, 23.904], [6.98, 2.598, 22.323], [6.943, 0.848, 24.276], [7.198, 9.587, 20.274], [0.711, 7.76, 20.639], [4.185, 6.856, 15.741], [8.111, 2.363, 12.969], [3.828, 4.555, 12.352], [9.98, 6.12, 14.817], [2.816, 2.481, 16.197], [8.738, 4.263, 12.535], [3.235, 10.162, 18.339], [0.586, 7.771, 15.18], [6.5, 1.067, 13.324], [8.783, 1.679, 14.88], [7.244, 9.019, 16.637], [8.539, 9.425, 18.641], [6.491, 6.937, 16.042], [3.321, 7.848, 19.947], [0.727, 1.478, 15.186], [7.806, 2.581, 16.634], [2.066, 6.19, 15.958], [2.99, 5.388, 18.442], [5.382, 9.815, 16.424], [2.672, 0.622, 14.375], [4.221, 4.517, 16.364], [5.847, 9.055, 18.753], [3.66, 2.564, 18.719], [8.594, 0.798, 11.553], [0.535, 6.14, 18.588], [4.937, 9.475, 13.76], [4.854, 0.768, 18.077]]}, "run_times": ["melt and quench of 2 cells with the learned potential PET-MAD, 64 runs (172 atoms): 2,159 to 5,336 s each on 4 vCPUs (AMD EPYC, Intel Xeon).", "r²SCAN relaxation, 128 runs (172 atoms): 265 to 5,356 s each on 16 vCPUs (AMD EPYC, Intel Xeon).", "HSE06 single point, 4 runs (172 atoms): 489 to 1,378 s each on 16 vCPUs (AMD EPYC, Intel Xeon)."]}